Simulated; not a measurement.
{"material": "amorphous Al₀.₇P₀.₃O₁.₃₁N₀.₃₃ on GaN", "family": "amorphous insulators on GaN and silicon carbide", "design": {"channel": "GaN", "host": "Al", "guest": "P", "share": 0.3, "nitrogen": 0.2}, "what": "one periodic stack of amorphous Al₀.₇P₀.₃O₁.₃₁N₀.₃₃ and GaN(0001), with two interfaces", "formula": "Al35Ga120H18N138O72P15", "method": "Quenched from the melt with the learned potential PET-MAD, and partly relaxed in r²SCAN with the channel's inner planes held. The barriers use this stack's line-up, HSE06 edges for the channel, and dielectric-dependent PBE0 edges for the vibrating glass. The channel is two mirrored halves, whose backs are capped with hydrogen and face each other across a gap.", "check_against_measurements": {"summary": "Barriers for holes were compared with 18 photoemission values from three groups, mostly of simple oxides on GaN. A change of insulator within one group's values was 0.63 eV off, against 1.03 eV for predicting no change, but among the metal oxides alone it was hardly better than predicting no change. Barriers for electrons failed the same check (1.6 eV off, no better than no change), and oxynitrides, the interface's own dipole and the other properties are unchecked.", "properties": {"barrier for holes": {"bar": "missed, with an error in a change of 0.63 eV, where 0.5 was allowed and predicting no change gives 1.03", "least_change_taken_as_resolved": "0.65 eV"}}, "failed": {"barrier for electrons": "an error in a change of 1.63 eV, against a bar of 0.50 and 1.60 for predicting no change"}}, "known_limit": "Against 12 measured cases on GaN and SiC, ten of this method's conduction edges were within about 0.8 eV, as often high as low. MgO's was about 3 eV too low, and that of an oxide of Al and Ti 1.5 eV too high. So a change in the barrier for electrons between insulators was no better than predicting none.", "caveats": ["By our own rule, a cell is partly crystallised if its cations' strongest Bragg peak is over half a perfect crystal's. Glassy ones have 0.15 to 0.4 of it, and some lie between.", "The hybrid's gaps of these glasses can miss those of real films by about 2 eV either way. Silica's is 9.9 eV against a measured 8.9 (Afanas'ev and Stesmans, 2000), and MgO's barriers on GaN are 2.3 eV for holes and 0.1 for electrons, against a measured 1.2 and 2.8 (Supardan and colleagues, 2019)."], "against_photoemission": "This very pair wasn't compared. In the check's Al₂O₃ on GaN, the insulator's conduction edge over the channel's valence edge is 0.13 eV above the median of 3 series of measurements (whose values span 0.8 eV), and the barrier for holes is within 0.1 eV of the median of 2 series of measurements (whose values span 0.8 eV). Nitrogen moves the valence edge, and this design may miss by another amount.", "quench_ps": 13.8, "partly_crystallised": false, "strongest_bragg_peak_of_the_cations": 0.258, "barriers_ev": {"electrons": 2.486, "holes": 1.182}, "r2scan_gap_at_one_k_point_ev": 0.014, "largest_force_left_ev_angstrom": 0.102, "structure_from_learned_potential": {"lattice_angstrom": [[9.567, 5.524, 0.0], [-9.567, 5.524, 0.0], [0.0, 0.0, 47.773]], "sites_fractional": [["Ga", 0.993, 0.4971, 0.5839], ["Ga", 0.1601, 0.8314, 0.5885], ["Ga", 0.9944, 0.0058, 0.5867], ["Ga", 0.1668, 0.3387, 0.5846], ["Ga", 0.3288, 0.671, 0.5869], ["Ga", 0.3266, 0.1633, 0.5937], ["Ga", 0.4963, 0.5007, 0.5862], ["Ga", 0.6647, 0.831, 0.5868], ["Ga", 0.499, 0.9984, 0.59], ["Ga", 0.6627, 0.3314, 0.5843], ["Ga", 0.83, 0.6622, 0.5872], ["Ga", 0.8259, 0.1653, 0.5875], ["N", 0.16, 0.6697, 0.5727], ["N", 0.327, 0.9995, 0.5766], ["N", 0.1668, 0.1671, 0.5746], ["N", 0.3337, 0.5039, 0.5722], ["N", 0.5001, 0.8333, 0.574], ["N", 0.4905, 0.3285, 0.5758], ["N", 0.6658, 0.6644, 0.5736], ["N", 0.8279, 0.998, 0.5727], ["N", 0.6594, 0.1643, 0.5731], ["N", 0.8268, 0.4995, 0.5712], ["N", 0.9952, 0.8354, 0.5758], ["N", 0.9955, 0.3299, 0.573], ["Ga", 0.1666, 0.6679, 0.5325], ["Ga", 0.3328, 0.0007, 0.5347], ["Ga", 0.168, 0.1663, 0.5336], ["Ga", 0.3337, 0.5011, 0.5323], ["Ga", 0.5003, 0.8339, 0.5334], ["Ga", 0.4972, 0.3317, 0.5338], ["Ga", 0.6669, 0.6667, 0.5329], ["Ga", 0.8326, 0.9997, 0.5327], ["Ga", 0.6655, 0.1653, 0.5329], ["Ga", 0.8325, 0.5003, 0.5316], ["Ga", 0.9998, 0.8336, 0.5336], ["Ga", 0.999, 0.332, 0.5325], ["N", 0.0, 0.5, 0.5195], ["N", 0.1667, 0.8333, 0.5195], ["N", 0.0, 0.0, 0.5195], ["N", 0.1667, 0.3333, 0.5195], ["N", 0.3333, 0.6667, 0.5195], ["N", 0.3333, 0.1667, 0.5195], ["N", 0.5, 0.5, 0.5195], ["N", 0.6667, 0.8333, 0.5195], ["N", 0.5, 0.0, 0.5195], ["N", 0.6667, 0.3333, 0.5195], ["N", 0.8333, 0.6667, 0.5195], ["N", 0.8333, 0.1667, 0.5195], ["Ga", 0.0, 0.5, 0.4786], ["Ga", 0.1667, 0.8333, 0.4786], ["Ga", 0.0, 0.0, 0.4786], ["Ga", 0.1667, 0.3333, 0.4786], ["Ga", 0.3333, 0.6667, 0.4786], ["Ga", 0.3333, 0.1667, 0.4786], ["Ga", 0.5, 0.5, 0.4786], ["Ga", 0.6667, 0.8333, 0.4786], ["Ga", 0.5, 0.0, 0.4786], ["Ga", 0.6667, 0.3333, 0.4786], ["Ga", 0.8333, 0.6667, 0.4786], ["Ga", 0.8333, 0.1667, 0.4786], ["N", 0.1667, 0.6667, 0.4652], ["N", 0.3333, 1.0, 0.4652], ["N", 0.1667, 0.1667, 0.4652], ["N", 0.3333, 0.5, 0.4652], ["N", 0.5, 0.8333, 0.4652], ["N", 0.5, 0.3333, 0.4652], ["N", 0.6667, 0.6667, 0.4652], ["N", 0.8333, 1.0, 0.4652], ["N", 0.6667, 0.1667, 0.4652], ["N", 0.8333, 0.5, 0.4652], ["N", 0.0, 0.8333, 0.4652], ["N", 1.0, 0.3333, 0.4652], ["Ga", 0.1667, 0.6667, 0.4242], ["Ga", 0.3333, 1.0, 0.4242], ["Ga", 0.1667, 0.1667, 0.4242], ["Ga", 0.3333, 0.5, 0.4242], ["Ga", 0.5, 0.8333, 0.4242], ["Ga", 0.5, 0.3333, 0.4242], ["Ga", 0.6667, 0.6667, 0.4242], ["Ga", 0.8333, 1.0, 0.4242], ["Ga", 0.6667, 0.1667, 0.4242], ["Ga", 0.8333, 0.5, 0.4242], ["Ga", 0.0, 0.8333, 0.4242], ["Ga", 1.0, 0.3333, 0.4242], ["N", 0.0, 0.5, 0.4108], ["N", 0.1667, 0.8333, 0.4108], ["N", 0.0, 0.0, 0.4108], ["N", 0.1667, 0.3333, 0.4108], ["N", 0.3333, 0.6667, 0.4108], ["N", 0.3333, 0.1667, 0.4108], ["N", 0.5, 0.5, 0.4108], ["N", 0.6667, 0.8333, 0.4108], ["N", 0.5, 0.0, 0.4108], ["N", 0.6667, 0.3333, 0.4108], ["N", 0.8333, 0.6667, 0.4108], ["N", 0.8333, 0.1667, 0.4108], ["Ga", 0.0, 0.5, 0.3698], ["Ga", 0.1667, 0.8333, 0.3698], ["Ga", 0.0, 0.0, 0.3698], ["Ga", 0.1667, 0.3333, 0.3698], ["Ga", 0.3333, 0.6667, 0.3698], ["Ga", 0.3333, 0.1667, 0.3698], ["Ga", 0.5, 0.5, 0.3698], ["Ga", 0.6667, 0.8333, 0.3698], ["Ga", 0.5, 0.0, 0.3698], ["Ga", 0.6667, 0.3333, 0.3698], ["Ga", 0.8333, 0.6667, 0.3698], ["Ga", 0.8333, 0.1667, 0.3698], ["N", 0.1667, 0.6667, 0.3565], ["N", 0.3333, 1.0, 0.3565], ["N", 0.1667, 0.1667, 0.3565], ["N", 0.3333, 0.5, 0.3565], ["N", 0.5, 0.8333, 0.3565], ["N", 0.5, 0.3333, 0.3565], ["N", 0.6667, 0.6667, 0.3565], ["N", 0.8333, 1.0, 0.3565], ["N", 0.6667, 0.1667, 0.3565], ["N", 0.8333, 0.5, 0.3565], ["N", 0.0, 0.8333, 0.3565], ["N", 1.0, 0.3333, 0.3565], ["H", 0.3333, 1.0, 0.3351], ["H", 0.1667, 0.1667, 0.3351], ["H", 0.3333, 0.5, 0.3351], ["H", 0.5, 0.8333, 0.3351], ["H", 0.6667, 0.6667, 0.3351], ["H", 0.6667, 0.1667, 0.3351], ["H", 0.8333, 0.5, 0.3351], ["H", 0.0, 0.8333, 0.3351], ["H", 1.0, 0.3333, 0.3351], ["Ga", 0.0108, 0.5043, 0.9987], ["Ga", 0.1636, 0.832, 0.0024], ["Ga", 0.0005, 0.9981, 0.0019], ["Ga", 0.1677, 0.3304, 0.0014], ["Ga", 0.3361, 0.6726, 0.0015], ["Ga", 0.3336, 0.1687, 0.0021], ["Ga", 0.5052, 0.5019, 1.0], ["Ga", 0.6676, 0.8306, 0.0011], ["Ga", 0.5036, 0.9994, 0.0023], ["Ga", 0.6665, 0.3339, 0.002], ["Ga", 0.8362, 0.6691, 0.9999], ["Ga", 0.8369, 0.1711, 0.0036], ["N", 0.1681, 0.6677, 0.0139], ["N", 0.335, 0.0004, 0.0121], ["N", 0.1671, 0.166, 0.0147], ["N", 0.3361, 0.5015, 0.011], ["N", 0.504, 0.8342, 0.0146], ["N", 0.501, 0.3353, 0.014], ["N", 0.6686, 0.6656, 0.0137], ["N", 0.833, 0.0002, 0.0128], ["N", 0.6674, 0.1683, 0.0146], ["N", 0.8393, 0.5006, 0.0108], ["N", 0.9987, 0.8322, 0.0156], ["N", 0.0058, 0.3384, 0.014], ["Ga", 0.1663, 0.6663, 0.055], ["Ga", 0.3333, 0.9999, 0.0548], ["Ga", 0.1664, 0.1664, 0.0554], ["Ga", 0.3341, 0.5003, 0.0542], ["Ga", 0.5008, 0.8333, 0.0554], ["Ga", 0.5002, 0.334, 0.0552], ["Ga", 0.6672, 0.6664, 0.0548], ["Ga", 0.8332, 0.9994, 0.0549], ["Ga", 0.6665, 0.1669, 0.0556], ["Ga", 0.835, 0.5009, 0.054], ["Ga", 0.9994, 0.8329, 0.0556], ["Ga", 0.0014, 0.335, 0.0551], ["N", 0.0, 0.5, 0.0678], ["N", 0.1667, 0.8333, 0.0678], ["N", 0.0, 0.0, 0.0678], ["N", 0.1667, 0.3333, 0.0678], ["N", 0.3333, 0.6667, 0.0678], ["N", 0.3333, 0.1667, 0.0678], ["N", 0.5, 0.5, 0.0678], ["N", 0.6667, 0.8333, 0.0678], ["N", 0.5, 0.0, 0.0678], ["N", 0.6667, 0.3333, 0.0678], ["N", 0.8333, 0.6667, 0.0678], ["N", 0.8333, 0.1667, 0.0678], ["Ga", 0.0, 0.5, 0.1087], ["Ga", 0.1667, 0.8333, 0.1087], ["Ga", 0.0, 0.0, 0.1087], ["Ga", 0.1667, 0.3333, 0.1087], ["Ga", 0.3333, 0.6667, 0.1087], ["Ga", 0.3333, 0.1667, 0.1087], ["Ga", 0.5, 0.5, 0.1087], ["Ga", 0.6667, 0.8333, 0.1087], ["Ga", 0.5, 0.0, 0.1087], ["Ga", 0.6667, 0.3333, 0.1087], ["Ga", 0.8333, 0.6667, 0.1087], ["Ga", 0.8333, 0.1667, 0.1087], ["N", 0.1667, 0.6667, 0.1221], ["N", 0.3333, 1.0, 0.1221], ["N", 0.1667, 0.1667, 0.1221], ["N", 0.3333, 0.5, 0.1221], ["N", 0.5, 0.8333, 0.1221], ["N", 0.5, 0.3333, 0.1221], ["N", 0.6667, 0.6667, 0.1221], ["N", 0.8333, 1.0, 0.1221], ["N", 0.6667, 0.1667, 0.1221], ["N", 0.8333, 0.5, 0.1221], ["N", 0.0, 0.8333, 0.1221], ["N", 1.0, 0.3333, 0.1221], ["Ga", 0.1667, 0.6667, 0.1631], ["Ga", 0.3333, 1.0, 0.1631], ["Ga", 0.1667, 0.1667, 0.1631], ["Ga", 0.3333, 0.5, 0.1631], ["Ga", 0.5, 0.8333, 0.1631], ["Ga", 0.5, 0.3333, 0.1631], ["Ga", 0.6667, 0.6667, 0.1631], ["Ga", 0.8333, 1.0, 0.1631], ["Ga", 0.6667, 0.1667, 0.1631], ["Ga", 0.8333, 0.5, 0.1631], ["Ga", 0.0, 0.8333, 0.1631], ["Ga", 1.0, 0.3333, 0.1631], ["N", 0.0, 0.5, 0.1765], ["N", 0.1667, 0.8333, 0.1765], ["N", 0.0, 0.0, 0.1765], ["N", 0.1667, 0.3333, 0.1765], ["N", 0.3333, 0.6667, 0.1765], ["N", 0.3333, 0.1667, 0.1765], ["N", 0.5, 0.5, 0.1765], ["N", 0.6667, 0.8333, 0.1765], ["N", 0.5, 0.0, 0.1765], ["N", 0.6667, 0.3333, 0.1765], ["N", 0.8333, 0.6667, 0.1765], ["N", 0.8333, 0.1667, 0.1765], ["Ga", 0.0, 0.5, 0.2175], ["Ga", 0.1667, 0.8333, 0.2175], ["Ga", 0.0, 0.0, 0.2175], ["Ga", 0.1667, 0.3333, 0.2175], ["Ga", 0.3333, 0.6667, 0.2175], ["Ga", 0.3333, 0.1667, 0.2175], ["Ga", 0.5, 0.5, 0.2175], ["Ga", 0.6667, 0.8333, 0.2175], ["Ga", 0.5, 0.0, 0.2175], ["Ga", 0.6667, 0.3333, 0.2175], ["Ga", 0.8333, 0.6667, 0.2175], ["Ga", 0.8333, 0.1667, 0.2175], ["N", 0.1667, 0.6667, 0.2309], ["N", 0.3333, 1.0, 0.2309], ["N", 0.1667, 0.1667, 0.2309], ["N", 0.3333, 0.5, 0.2309], ["N", 0.5, 0.8333, 0.2309], ["N", 0.5, 0.3333, 0.2309], ["N", 0.6667, 0.6667, 0.2309], ["N", 0.8333, 1.0, 0.2309], ["N", 0.6667, 0.1667, 0.2309], ["N", 0.8333, 0.5, 0.2309], ["N", 0.0, 0.8333, 0.2309], ["N", 1.0, 0.3333, 0.2309], ["H", 0.3333, 1.0, 0.2522], ["H", 0.1667, 0.1667, 0.2522], ["H", 0.3333, 0.5, 0.2522], ["H", 0.5, 0.8333, 0.2522], ["H", 0.6667, 0.6667, 0.2522], ["H", 0.6667, 0.1667, 0.2522], ["H", 0.8333, 0.5, 0.2522], ["H", 0.0, 0.8333, 0.2522], ["H", 1.0, 0.3333, 0.2522], ["N", 0.9653, 0.7164, 0.6786], ["N", 0.6948, 0.1753, 0.9139], ["Al", 0.1344, 0.6269, 0.6377], ["Al", 0.0452, 0.702, 0.9056], ["Al", 0.3831, 0.2716, 0.8286], ["N", 0.8453, 0.7097, 0.96], ["O", 0.7886, 0.1263, 0.6236], ["O", 0.7966, 0.9917, 0.675], ["N", 0.2131, 0.7304, 0.9102], ["O", 0.1059, 0.2348, 0.6728], ["O", 0.6954, 0.384, 0.7637], ["N", 0.1085, 0.5808, 0.6751], ["P", 0.0323, 0.9802, 0.7454], ["O", 0.6649, 0.3373, 0.8697], ["N", 0.6349, 0.1013, 0.6786], ["O", 0.7085, 0.8239, 0.6256], ["O", 0.4464, 0.2516, 0.7517], ["O", 0.4105, 0.0491, 0.8896], ["O", 0.4329, 0.415, 0.7126], ["O", 0.1891, 0.0774, 0.747], ["O", 0.3578, 0.5658, 0.7688], ["O", 0.2013, 0.3506, 0.6228], ["O", 0.5785, 0.1262, 0.7521], ["O", 0.3934, 0.8214, 0.8575], ["O", 0.3157, 0.5348, 0.9269], ["Al", 0.4692, 0.9597, 0.6618], ["Al", 0.9369, 0.2744, 0.842], ["O", 0.334, 0.2869, 0.8643], ["O", 0.9036, 0.2617, 0.7682], ["O", 0.442, 0.8169, 0.7564], ["Al", 0.5728, 0.2071, 0.8951], ["O", 0.5519, 0.0048, 0.9631], ["P", 0.8091, 0.1647, 0.7891], ["O", 0.2763, 0.6191, 0.7248], ["O", 0.8256, 0.1795, 0.8696], ["O", 0.6313, 0.3069, 0.7151], ["O", 0.5159, 0.2664, 0.6626], ["O", 0.4983, 0.8236, 0.9114], ["Al", 0.6619, 0.6581, 0.6425], ["O", 0.8405, 0.2193, 0.9653], ["O", 0.325, 0.5126, 0.6732], ["Al", 0.718, 0.5509, 0.7657], ["Al", 0.2268, 0.6206, 0.9377], ["N", 0.7291, 0.2434, 0.806], ["Al", 0.4498, 0.623, 0.9036], ["O", 0.3455, 0.7312, 0.9642], ["O", 0.1626, 0.1271, 0.9122], ["O", 0.3466, 0.4044, 0.8182], ["Al", 0.5923, 0.9763, 0.7504], ["O", 0.986, 0.0509, 0.6249], ["Al", 0.2877, 0.6445, 0.6881], ["O", 0.5592, 0.3263, 0.8228], ["O", 0.0595, 0.046, 0.8306], ["Al", 0.7099, 0.8534, 0.8906], ["O", 0.9621, 0.9822, 0.7733], ["Al", 0.7772, 0.6573, 0.8798], ["N", 0.6166, 0.5864, 0.7928], ["Al", 0.313, 0.239, 0.7297], ["O", 0.0281, 0.8464, 0.9202], ["P", 0.8229, 0.1643, 0.9012], ["N", 0.8223, 0.4453, 0.6688], ["Al", 0.163, 0.1547, 0.9489], ["N", 0.6431, 0.6721, 0.9066], ["P", 0.7556, 0.6563, 0.8116], ["O", 0.4154, 0.804, 0.6783], ["Al", 0.1371, 0.188, 0.6399], ["O", 0.7006, 0.015, 0.7813], ["O", 0.8073, 0.0183, 0.9078], ["N", 0.7428, 0.5683, 0.8427], ["O", 0.9648, 0.2743, 0.9137], ["O", 0.1117, 0.8034, 0.9642], ["Al", 0.0045, 0.3246, 0.9488], ["O", 0.9665, 0.0198, 0.7215], ["Al", 0.8138, 0.0005, 0.6385], ["Al", 0.5784, 0.5829, 0.7098], ["O", 0.937, 0.5595, 0.7168], ["O", 0.5283, 0.6853, 0.7295], ["O", 0.8059, 0.8084, 0.8202], ["Al", 0.9174, 0.9802, 0.8079], ["P", 0.691, 0.3995, 0.8403], ["O", 0.6221, 0.2901, 0.9627], ["Al", 0.0197, 0.1838, 0.7059], ["O", 0.2954, 0.1902, 0.6888], ["O", 0.4729, 0.2748, 0.9125], ["P", 0.9746, 0.7834, 0.6472], ["N", 0.8205, 0.6312, 0.6295], ["Al", 0.369, 0.8631, 0.8918], ["O", 0.7297, 0.6167, 0.7315], ["Al", 0.4452, 0.5645, 0.7987], ["P", 0.1536, 0.9813, 0.8367], ["P", 0.4001, 0.6711, 0.7445], ["O", 0.0004, 0.8308, 0.7397], ["O", 0.3422, 0.0104, 0.6705], ["O", 0.1678, 0.0023, 0.871], ["O", 0.6522, 0.6435, 0.6777], ["P", 0.3614, 0.1523, 0.6629], ["O", 0.6198, 0.8295, 0.8592], ["P", 0.7394, 0.067, 0.6942], ["Al", 0.3128, 0.1591, 0.8902], ["O", 0.4549, 0.7044, 0.8188], ["Al", 0.333, 0.5167, 0.6362], ["O", 0.5001, 0.5401, 0.6252], ["O", 0.8726, 0.2035, 0.7041], ["O", 0.2995, 0.0899, 0.8255], ["Al", 0.6605, 0.2767, 0.6804], ["N", 0.2899, 0.6416, 0.6241], ["O", 0.8889, 0.1353, 0.815], ["O", 0.5495, 0.4993, 0.9601], ["Al", 0.6741, 0.6683, 0.9452], ["O", 0.0983, 0.8334, 0.8306], ["N", 0.0264, 0.9886, 0.9624], ["P", 0.4634, 0.7344, 0.8501], ["O", 0.3318, 0.2082, 0.9628], ["N", 0.2848, 0.1566, 0.6342], ["O", 0.1241, 0.28, 0.9624], ["Al", 0.2796, 0.4157, 0.8526], ["Al", 0.496, 0.3274, 0.9479], ["O", 0.0683, 0.501, 0.9583], ["O", 0.691, 0.3617, 0.6226], ["O", 0.1809, 0.2905, 0.7228], ["Al", 0.5102, 0.8408, 0.9488], ["Al", 0.8989, 0.7005, 0.716], ["O", 0.6781, 0.9745, 0.7205], ["O", 0.8824, 0.5991, 0.8938], ["P", 0.8269, 0.4772, 0.6351], ["O", 0.4755, 0.9745, 0.6262], ["N", 0.9667, 0.496, 0.6224], ["N", 0.3973, 0.5893, 0.8672], ["P", 0.9672, 0.5659, 0.6853], ["O", 0.1066, 0.7775, 0.6299], ["O", 0.6302, 0.791, 0.9614], ["Al", 0.0299, 0.9688, 0.8947], ["P", 0.5883, 0.2652, 0.7452], ["O", 0.856, 0.6386, 0.7918], ["O", 0.1063, 0.3632, 0.8504], ["Al", 0.2777, 0.357, 0.6909], ["Al", 0.6759, 0.1726, 0.9513], ["O", 0.8681, 0.852, 0.8794], ["P", 0.9988, 0.8376, 0.9536], ["N", 0.7978, 0.3282, 0.8261]]}, "structure_after_r2scan": {"lattice_angstrom": [[9.567, 5.524, 0.0], [-9.567, 5.524, 0.0], [0.0, 0.0, 47.773]], "sites_fractional": [["Ga", 0.9944, 0.4974, 0.5841], ["Ga", 0.1618, 0.8322, 0.5885], ["Ga", 0.9962, 0.0061, 0.5868], ["Ga", 0.1681, 0.3383, 0.5847], ["Ga", 0.33, 0.6711, 0.5869], ["Ga", 0.3282, 0.1635, 0.5938], ["Ga", 0.4977, 0.5012, 0.5862], ["Ga", 0.6667, 0.8313, 0.5869], ["Ga", 0.4999, 0.9988, 0.59], ["Ga", 0.6641, 0.3315, 0.5845], ["Ga", 0.8315, 0.6622, 0.5873], ["Ga", 0.8264, 0.1645, 0.5873], ["N", 0.1614, 0.67, 0.5728], ["N", 0.3283, 0.0001, 0.5764], ["N", 0.1684, 0.1673, 0.5747], ["N", 0.3349, 0.5041, 0.5723], ["N", 0.5019, 0.8341, 0.5742], ["N", 0.4923, 0.3291, 0.576], ["N", 0.6673, 0.6647, 0.5737], ["N", 0.8297, 0.9979, 0.5727], ["N", 0.6607, 0.1647, 0.5732], ["N", 0.8283, 0.4999, 0.5713], ["N", 0.9963, 0.8354, 0.5758], ["N", 0.9968, 0.3301, 0.5733], ["Ga", 0.1667, 0.668, 0.5326], ["Ga", 0.3329, 0.0008, 0.5347], ["Ga", 0.1681, 0.1664, 0.5337], ["Ga", 0.3339, 0.5012, 0.5324], ["Ga", 0.5007, 0.8341, 0.5336], ["Ga", 0.4973, 0.3316, 0.534], ["Ga", 0.667, 0.6667, 0.533], ["Ga", 0.8328, 0.9997, 0.5327], ["Ga", 0.6655, 0.1653, 0.533], ["Ga", 0.8326, 0.5004, 0.5317], ["Ga", 0.9999, 0.8337, 0.5337], ["Ga", 0.9991, 0.332, 0.5327], ["N", 0.0, 0.5, 0.5195], ["N", 0.1667, 0.8333, 0.5195], ["N", 0.0, 0.0, 0.5195], ["N", 0.1667, 0.3333, 0.5195], ["N", 0.3333, 0.6667, 0.5195], ["N", 0.3333, 0.1667, 0.5195], ["N", 0.5, 0.5, 0.5195], ["N", 0.6667, 0.8333, 0.5195], ["N", 0.5, 0.0, 0.5195], ["N", 0.6667, 0.3333, 0.5195], ["N", 0.8333, 0.6667, 0.5195], ["N", 0.8333, 0.1667, 0.5195], ["Ga", 0.0, 0.5, 0.4786], ["Ga", 0.1667, 0.8333, 0.4786], ["Ga", 0.0, 0.0, 0.4786], ["Ga", 0.1667, 0.3333, 0.4786], ["Ga", 0.3333, 0.6667, 0.4786], ["Ga", 0.3333, 0.1667, 0.4786], ["Ga", 0.5, 0.5, 0.4786], ["Ga", 0.6667, 0.8333, 0.4786], ["Ga", 0.5, 0.0, 0.4786], ["Ga", 0.6667, 0.3333, 0.4786], ["Ga", 0.8333, 0.6667, 0.4786], ["Ga", 0.8333, 0.1667, 0.4786], ["N", 0.1667, 0.6667, 0.4652], ["N", 0.3333, 1.0, 0.4652], ["N", 0.1667, 0.1667, 0.4652], ["N", 0.3333, 0.5, 0.4652], ["N", 0.5, 0.8333, 0.4652], ["N", 0.5, 0.3333, 0.4652], ["N", 0.6667, 0.6667, 0.4652], ["N", 0.8333, 1.0, 0.4652], ["N", 0.6667, 0.1667, 0.4652], ["N", 0.8333, 0.5, 0.4652], ["N", 0.0, 0.8333, 0.4652], ["N", 1.0, 0.3333, 0.4652], ["Ga", 0.1667, 0.6667, 0.4242], ["Ga", 0.3333, 1.0, 0.4242], ["Ga", 0.1667, 0.1667, 0.4242], ["Ga", 0.3333, 0.5, 0.4242], ["Ga", 0.5, 0.8333, 0.4242], ["Ga", 0.5, 0.3333, 0.4242], ["Ga", 0.6667, 0.6667, 0.4242], ["Ga", 0.8333, 1.0, 0.4242], ["Ga", 0.6667, 0.1667, 0.4242], ["Ga", 0.8333, 0.5, 0.4242], ["Ga", 0.0, 0.8333, 0.4242], ["Ga", 1.0, 0.3333, 0.4242], ["N", 0.0, 0.5, 0.4108], ["N", 0.1667, 0.8333, 0.4108], ["N", 0.0, 0.0, 0.4108], ["N", 0.1667, 0.3333, 0.4108], ["N", 0.3333, 0.6667, 0.4108], ["N", 0.3333, 0.1667, 0.4108], ["N", 0.5, 0.5, 0.4108], ["N", 0.6667, 0.8333, 0.4108], ["N", 0.5, 0.0, 0.4108], ["N", 0.6667, 0.3333, 0.4108], ["N", 0.8333, 0.6667, 0.4108], ["N", 0.8333, 0.1667, 0.4108], ["Ga", 0.0, 0.5, 0.3698], ["Ga", 0.1667, 0.8333, 0.3698], ["Ga", 0.0, 0.0, 0.3698], ["Ga", 0.1667, 0.3333, 0.3698], ["Ga", 0.3333, 0.6667, 0.3698], ["Ga", 0.3333, 0.1667, 0.3698], ["Ga", 0.5, 0.5, 0.3698], ["Ga", 0.6667, 0.8333, 0.3698], ["Ga", 0.5, 0.0, 0.3698], ["Ga", 0.6667, 0.3333, 0.3698], ["Ga", 0.8333, 0.6667, 0.3698], ["Ga", 0.8333, 0.1667, 0.3698], ["N", 0.1667, 0.6667, 0.3565], ["N", 0.3333, 1.0, 0.3565], ["N", 0.1667, 0.1667, 0.3565], ["N", 0.3333, 0.5, 0.3565], ["N", 0.5, 0.8333, 0.3565], ["N", 0.5, 0.3333, 0.3565], ["N", 0.6667, 0.6667, 0.3565], ["N", 0.8333, 1.0, 0.3565], ["N", 0.6667, 0.1667, 0.3565], ["N", 0.8333, 0.5, 0.3565], ["N", 0.0, 0.8333, 0.3565], ["N", 1.0, 0.3333, 0.3565], ["H", 0.3333, 1.0, 0.3351], ["H", 0.1667, 0.1667, 0.3351], ["H", 0.3333, 0.5, 0.3351], ["H", 0.5, 0.8333, 0.3351], ["H", 0.6667, 0.6667, 0.3351], ["H", 0.6667, 0.1667, 0.3351], ["H", 0.8333, 0.5, 0.3351], ["H", 0.0, 0.8333, 0.3351], ["H", 1.0, 0.3333, 0.3351], ["Ga", 0.0115, 0.5037, 0.9978], ["Ga", 0.1646, 0.8311, 0.002], ["Ga", 0.0023, 0.9977, 0.0013], ["Ga", 0.1685, 0.3298, 0.0009], ["Ga", 0.3369, 0.6716, 0.0007], ["Ga", 0.3349, 0.1687, 0.0016], ["Ga", 0.5066, 0.5009, 0.9993], ["Ga", 0.668, 0.8294, 0.0005], ["Ga", 0.5048, 0.9985, 0.0017], ["Ga", 0.6677, 0.3327, 0.0014], ["Ga", 0.8376, 0.6694, 0.9994], ["Ga", 0.838, 0.1707, 0.0031], ["N", 0.1692, 0.6668, 0.0136], ["N", 0.3361, 0.0001, 0.0118], ["N", 0.1683, 0.1656, 0.0145], ["N", 0.3374, 0.5009, 0.0107], ["N", 0.5047, 0.8334, 0.0143], ["N", 0.5024, 0.3346, 0.0137], ["N", 0.6696, 0.6649, 0.0134], ["N", 0.834, 0.9993, 0.0124], ["N", 0.6684, 0.1673, 0.0144], ["N", 0.8399, 0.5004, 0.0104], ["N", 1.0, 0.8319, 0.0155], ["N", 0.0068, 0.338, 0.0137], ["Ga", 0.1664, 0.666, 0.0547], ["Ga", 0.3335, 0.9999, 0.0545], ["Ga", 0.1665, 0.1664, 0.0552], ["Ga", 0.3342, 0.5002, 0.0539], ["Ga", 0.5007, 0.8332, 0.0551], ["Ga", 0.5004, 0.3341, 0.0549], ["Ga", 0.6672, 0.6662, 0.0545], ["Ga", 0.8333, 0.9993, 0.0545], ["Ga", 0.6666, 0.1669, 0.0553], ["Ga", 0.835, 0.5008, 0.0537], ["Ga", 0.9994, 0.8328, 0.0554], ["Ga", 0.0015, 0.3351, 0.0548], ["N", 0.0, 0.5, 0.0678], ["N", 0.1667, 0.8333, 0.0678], ["N", 0.0, 0.0, 0.0678], ["N", 0.1667, 0.3333, 0.0678], ["N", 0.3333, 0.6667, 0.0678], ["N", 0.3333, 0.1667, 0.0678], ["N", 0.5, 0.5, 0.0678], ["N", 0.6667, 0.8333, 0.0678], ["N", 0.5, 0.0, 0.0678], ["N", 0.6667, 0.3333, 0.0678], ["N", 0.8333, 0.6667, 0.0678], ["N", 0.8333, 0.1667, 0.0678], ["Ga", 0.0, 0.5, 0.1087], ["Ga", 0.1667, 0.8333, 0.1087], ["Ga", 0.0, 0.0, 0.1087], ["Ga", 0.1667, 0.3333, 0.1087], ["Ga", 0.3333, 0.6667, 0.1087], ["Ga", 0.3333, 0.1667, 0.1087], ["Ga", 0.5, 0.5, 0.1087], ["Ga", 0.6667, 0.8333, 0.1087], ["Ga", 0.5, 0.0, 0.1087], ["Ga", 0.6667, 0.3333, 0.1087], ["Ga", 0.8333, 0.6667, 0.1087], ["Ga", 0.8333, 0.1667, 0.1087], ["N", 0.1667, 0.6667, 0.1221], ["N", 0.3333, 1.0, 0.1221], ["N", 0.1667, 0.1667, 0.1221], ["N", 0.3333, 0.5, 0.1221], ["N", 0.5, 0.8333, 0.1221], ["N", 0.5, 0.3333, 0.1221], ["N", 0.6667, 0.6667, 0.1221], ["N", 0.8333, 1.0, 0.1221], ["N", 0.6667, 0.1667, 0.1221], ["N", 0.8333, 0.5, 0.1221], ["N", 0.0, 0.8333, 0.1221], ["N", 1.0, 0.3333, 0.1221], ["Ga", 0.1667, 0.6667, 0.1631], ["Ga", 0.3333, 1.0, 0.1631], ["Ga", 0.1667, 0.1667, 0.1631], ["Ga", 0.3333, 0.5, 0.1631], ["Ga", 0.5, 0.8333, 0.1631], ["Ga", 0.5, 0.3333, 0.1631], ["Ga", 0.6667, 0.6667, 0.1631], ["Ga", 0.8333, 1.0, 0.1631], ["Ga", 0.6667, 0.1667, 0.1631], ["Ga", 0.8333, 0.5, 0.1631], ["Ga", 0.0, 0.8333, 0.1631], ["Ga", 1.0, 0.3333, 0.1631], ["N", 0.0, 0.5, 0.1765], ["N", 0.1667, 0.8333, 0.1765], ["N", 0.0, 0.0, 0.1765], ["N", 0.1667, 0.3333, 0.1765], ["N", 0.3333, 0.6667, 0.1765], ["N", 0.3333, 0.1667, 0.1765], ["N", 0.5, 0.5, 0.1765], ["N", 0.6667, 0.8333, 0.1765], ["N", 0.5, 0.0, 0.1765], ["N", 0.6667, 0.3333, 0.1765], ["N", 0.8333, 0.6667, 0.1765], ["N", 0.8333, 0.1667, 0.1765], ["Ga", 0.0, 0.5, 0.2175], ["Ga", 0.1667, 0.8333, 0.2175], ["Ga", 0.0, 0.0, 0.2175], ["Ga", 0.1667, 0.3333, 0.2175], ["Ga", 0.3333, 0.6667, 0.2175], ["Ga", 0.3333, 0.1667, 0.2175], ["Ga", 0.5, 0.5, 0.2175], ["Ga", 0.6667, 0.8333, 0.2175], ["Ga", 0.5, 0.0, 0.2175], ["Ga", 0.6667, 0.3333, 0.2175], ["Ga", 0.8333, 0.6667, 0.2175], ["Ga", 0.8333, 0.1667, 0.2175], ["N", 0.1667, 0.6667, 0.2309], ["N", 0.3333, 1.0, 0.2309], ["N", 0.1667, 0.1667, 0.2309], ["N", 0.3333, 0.5, 0.2309], ["N", 0.5, 0.8333, 0.2309], ["N", 0.5, 0.3333, 0.2309], ["N", 0.6667, 0.6667, 0.2309], ["N", 0.8333, 1.0, 0.2309], ["N", 0.6667, 0.1667, 0.2309], ["N", 0.8333, 0.5, 0.2309], ["N", 0.0, 0.8333, 0.2309], ["N", 1.0, 0.3333, 0.2309], ["H", 0.3333, 1.0, 0.2522], ["H", 0.1667, 0.1667, 0.2522], ["H", 0.3333, 0.5, 0.2522], ["H", 0.5, 0.8333, 0.2522], ["H", 0.6667, 0.6667, 0.2522], ["H", 0.6667, 0.1667, 0.2522], ["H", 0.8333, 0.5, 0.2522], ["H", 0.0, 0.8333, 0.2522], ["H", 1.0, 0.3333, 0.2522], ["N", 0.9694, 0.7168, 0.6786], ["N", 0.698, 0.1702, 0.9132], ["Al", 0.1384, 0.6289, 0.6378], ["Al", 0.0503, 0.7028, 0.9042], ["Al", 0.3903, 0.268, 0.8279], ["N", 0.848, 0.7117, 0.9596], ["O", 0.7866, 0.122, 0.6233], ["O", 0.7999, 0.9937, 0.675], ["N", 0.2169, 0.7286, 0.9092], ["O", 0.1089, 0.2377, 0.6733], ["O", 0.6995, 0.3783, 0.7643], ["N", 0.1138, 0.5833, 0.6752], ["P", 0.0376, 0.9823, 0.7452], ["O", 0.6723, 0.3406, 0.8703], ["N", 0.6388, 0.1045, 0.6782], ["O", 0.7111, 0.8235, 0.6257], ["O", 0.4508, 0.2576, 0.7523], ["O", 0.4156, 0.0461, 0.8886], ["O", 0.4365, 0.4186, 0.7131], ["O", 0.1943, 0.08, 0.7469], ["O", 0.366, 0.5642, 0.7681], ["O", 0.2042, 0.3516, 0.6229], ["O", 0.573, 0.1218, 0.7519], ["O", 0.3967, 0.8156, 0.8565], ["O", 0.3198, 0.5329, 0.9265], ["Al", 0.4722, 0.9633, 0.6618], ["Al", 0.9372, 0.2702, 0.8405], ["O", 0.338, 0.2824, 0.8637], ["O", 0.9215, 0.2613, 0.7698], ["O", 0.447, 0.8158, 0.7565], ["Al", 0.5779, 0.2045, 0.8938], ["O", 0.5551, 0.0025, 0.9627], ["P", 0.8152, 0.1634, 0.7892], ["O", 0.2847, 0.6193, 0.7243], ["O", 0.8301, 0.1728, 0.8689], ["O", 0.6332, 0.3074, 0.7154], ["O", 0.5194, 0.2707, 0.6629], ["O", 0.5006, 0.8204, 0.9108], ["Al", 0.6648, 0.6582, 0.6426], ["O", 0.8427, 0.2181, 0.9649], ["O", 0.329, 0.5149, 0.6731], ["Al", 0.727, 0.547, 0.7653], ["Al", 0.2298, 0.6188, 0.9366], ["N", 0.7321, 0.2309, 0.8071], ["Al", 0.4521, 0.6182, 0.9026], ["O", 0.3476, 0.729, 0.9634], ["O", 0.1656, 0.1265, 0.9116], ["O", 0.3527, 0.4001, 0.8177], ["Al", 0.5953, 0.977, 0.7501], ["O", 0.9888, 0.0526, 0.625], ["Al", 0.2937, 0.6482, 0.6878], ["O", 0.5658, 0.3203, 0.8235], ["O", 0.0628, 0.0357, 0.8306], ["Al", 0.7146, 0.8492, 0.8897], ["O", 0.9695, 0.9804, 0.7736], ["Al", 0.7796, 0.6506, 0.8788], ["N", 0.624, 0.5812, 0.7927], ["Al", 0.3173, 0.2423, 0.7297], ["O", 0.0338, 0.8474, 0.9199], ["P", 0.826, 0.1592, 0.9004], ["N", 0.8268, 0.4458, 0.6689], ["Al", 0.1664, 0.1553, 0.9479], ["N", 0.6452, 0.6679, 0.906], ["P", 0.7633, 0.6524, 0.8111], ["O", 0.4209, 0.8085, 0.6784], ["Al", 0.1392, 0.1896, 0.6404], ["O", 0.7071, 0.0154, 0.78], ["O", 0.8117, 0.0136, 0.9074], ["N", 0.7518, 0.5652, 0.8422], ["O", 0.9672, 0.2694, 0.9133], ["O", 0.1128, 0.8018, 0.9641], ["Al", 0.006, 0.3228, 0.9479], ["O", 0.9698, 0.0237, 0.7221], ["Al", 0.8164, 0.0002, 0.6385], ["Al", 0.5845, 0.5836, 0.7099], ["O", 0.9431, 0.5613, 0.7169], ["O", 0.5384, 0.6889, 0.7296], ["O", 0.8117, 0.8038, 0.82], ["Al", 0.9209, 0.9767, 0.8076], ["P", 0.7011, 0.3948, 0.8399], ["O", 0.6242, 0.2871, 0.9622], ["Al", 0.0228, 0.1873, 0.7064], ["O", 0.2997, 0.1943, 0.6892], ["O", 0.4758, 0.2694, 0.9121], ["P", 0.9765, 0.7837, 0.6472], ["N", 0.8236, 0.6315, 0.6297], ["Al", 0.3727, 0.86, 0.8904], ["O", 0.7352, 0.6144, 0.7315], ["Al", 0.4525, 0.56, 0.7977], ["P", 0.1593, 0.9749, 0.8367], ["P", 0.408, 0.6719, 0.7442], ["O", 0.0057, 0.8334, 0.739], ["O", 0.3471, 0.015, 0.6715], ["O", 0.1716, 0.9976, 0.8713], ["O", 0.6575, 0.6437, 0.6779], ["P", 0.3653, 0.1558, 0.6633], ["O", 0.6221, 0.8235, 0.8589], ["P", 0.7423, 0.0693, 0.6939], ["Al", 0.3164, 0.1552, 0.8893], ["O", 0.4607, 0.6988, 0.8183], ["Al", 0.3361, 0.5177, 0.6362], ["O", 0.5029, 0.5406, 0.6253], ["O", 0.8747, 0.2051, 0.7042], ["O", 0.3046, 0.085, 0.8257], ["Al", 0.6637, 0.2792, 0.6806], ["N", 0.2945, 0.6444, 0.6244], ["O", 0.8914, 0.1255, 0.8153], ["O", 0.5539, 0.4971, 0.9597], ["Al", 0.6762, 0.6663, 0.9442], ["O", 0.1085, 0.8265, 0.8321], ["N", 0.0321, 0.9888, 0.9621], ["P", 0.4666, 0.7282, 0.8493], ["O", 0.3346, 0.2092, 0.9624], ["N", 0.2878, 0.1591, 0.6346], ["O", 0.1246, 0.2777, 0.9621], ["Al", 0.2805, 0.409, 0.8514], ["Al", 0.4993, 0.3252, 0.947], ["O", 0.071, 0.4994, 0.9572], ["O", 0.6958, 0.3607, 0.6228], ["O", 0.1845, 0.2929, 0.7232], ["Al", 0.5122, 0.8388, 0.9478], ["Al", 0.9041, 0.702, 0.7156], ["O", 0.6792, 0.976, 0.7199], ["O", 0.8843, 0.5973, 0.8951], ["P", 0.8304, 0.4776, 0.6353], ["O", 0.4718, 0.98, 0.6262], ["N", 0.9707, 0.4977, 0.6226], ["N", 0.3982, 0.5831, 0.8665], ["P", 0.9722, 0.5675, 0.6854], ["O", 0.1086, 0.779, 0.63], ["O", 0.6305, 0.7878, 0.961], ["Al", 0.0326, 0.9685, 0.8939], ["P", 0.5895, 0.2638, 0.7454], ["O", 0.8648, 0.6366, 0.7914], ["O", 0.1064, 0.3533, 0.8501], ["Al", 0.281, 0.3603, 0.6912], ["Al", 0.6783, 0.1699, 0.9504], ["O", 0.872, 0.847, 0.8792], ["P", 0.0022, 0.8374, 0.9529], ["N", 0.8067, 0.3315, 0.8263]]}, "definitions": "The barrier for holes is the channel's valence edge less the insulator's, and that for electrons is the insulator's conduction edge less the channel's. By our own rule, the glass's valence edge passes over one filled level for every 20 anions, which in oxides usually puts it 0.2 to 0.7 eV under the highest, and with nitrogen can put it further. Its conduction edge passes over up to as many empty levels that are spread over fewer than ten atoms.", "run_times": ["r²SCAN and HSE06 on the channel's crystal (4 atoms): 11 s on 16 vCPUs (Intel Xeon).", "melt, quench and vibrations of the glass with PET-MAD, 6 runs (124 atoms): 2,501 to 3,878 s each on 4 vCPUs (AMD EPYC).", "r²SCAN relaxation of the glass in the DFT code, with no result: 490 s on 16 vCPUs (AMD EPYC).", "r²SCAN relaxation of the glass in the DFT code, 5 runs (124 atoms): 137 to 639 s each on 16 vCPUs (AMD EPYC, Intel Xeon).", "levels of the glass in the DFT code, once with HSE06 and twice with dielectric-dependent PBE0, 5 runs (124 atoms): 275 to 409 s each on 16 vCPUs (AMD EPYC, Intel Xeon).", "melt and quench of the insulator on the channel with PET-MAD, 10 runs (308 atoms): 1,383 to 1,779 s each on 16 vCPUs (AMD EPYC, Intel Xeon).", "r²SCAN relaxation of the stack in the DFT code, 10 runs (398 atoms): 393 to 882 s each on 16 vCPUs (AMD EPYC, Intel Xeon)."]}